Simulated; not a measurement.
{"formula": "HfB2", "space_group": "P6/mmm", "property": "relaxed structure and ground state", "method": {"name": "HSEsol", "program": "dft", "in_general": "The crystal is relaxed with density functional theory in a plane-wave PAW code, using HSEsol, a hybrid of PBEsol with a quarter of exact exchange at short range, with spin. DFT starts from a learned potential's guess (PET-MAD or PET-OMat) where that lies near the starting structure, and from the starting structure too where the guess goes far. A few collinear magnetic orders are tried wherever a moment survives, and the relaxation keeps the starting symmetry unless such an order lowers it. All this is at 0 K, for perfectly ordered crystals, without zero-point energy, spin–orbit coupling, a Hubbard U or long-range dispersion forces. Here r²SCAN relaxes each crystal first and searches its magnetic orders. HSEsol then relaxes it again on a coarser k-mesh, and its energy is corrected to the usual mesh by the change that r²SCAN shows between the two. In HSE06, where we tested it, that leaves an error of about 2 meV per atom in an insulator, and up to 20 in a metal. Where both functionals give a crystal no moments and a gap of over 0.15 eV, and r²SCAN shows that the coarser mesh displaces its structure, that is corrected in the same way.", "caveats": ["HSEsol keeps HSE06's screening length, which HSE06's authors chose partly by its agreement with 13 solids' measured band gaps."]}, "notes": ["HSEsol began from r²SCAN's result, and ran on a coarser k-mesh. Its energy is corrected to the usual mesh by the change that r²SCAN shows between the two, which in a metal leaves it uncertain by 5 to 20 meV per atom."], "values": {"volume_Å3_per_atom": 9.72, "density_g_per_cm3": 11.4, "formation_energy_eV_per_atom": -1.134, "band_gap_eV": 0.0, "magnetic_order": "none"}, "structure": {"cell": {"a": 3.122, "c": 3.452}, "sites": [["Hf", "1a", 0, 0, 0], ["B", "2d", "1/3", "2/3", 0.5]], "relaxed_in": "HSEsol", "starting_structure": "a measured one from the Crystallography Open Database", "before_relaxation": {"space_group": "P6/mmm", "cell": {"a": 3.14, "c": 3.48}, "sites": [["Hf", "1a", 0, 0, 0], ["B", "2d", "1/3", "2/3", 0.5]]}}, "measured": ["Measured at an unlisted temperature: a = 3.140 Å and c = 3.480 Å (Holleck, Journal of Nuclear Materials, 1967; COD 1510711). The relaxed volume is 1.9% smaller."], "notes_on_the_results": {"notes": ["Relaxed HfB₂: space group P6/mmm, 3 atoms in the primitive cell, 9.72 Å³ per atom, 11.40 g/cm³", "Neighbours: Hf has 12 B at 2.50 Å and 8 Hf (6 at 3.12 and 2 at 3.45 Å). B has 3 B at 1.80 Å and 6 Hf at 2.50 Å.", "Formation energy: −1.134 eV per atom, from hcp Hf (space group P6_3/mmc) and α-rhombohedral B (space group R-3m).", "Magnetism: no moments. No lower state with moments came from a search in r²SCAN.", "r²SCAN had relaxed the crystal to 9.88 Å³ per atom.", "Band gap (HSEsol): none, so it is a metal."]}, "run_times": {"this_calculation": ["r²SCAN single point, 6 runs (3 atoms): from 1 s (1,210 k-points, light settings) to 5 s (8,379 k-points) on 4 vCPUs, summing to 19 s.", "r²SCAN relaxation, 2 runs (3 atoms, 5 steps): 7 s (1,584 k-points) and 21 s (8,379 k-points) on 4 vCPUs (AMD EPYC).", "HSEsol relaxation (3 atoms, 900 k-points, 5 steps): 72 s on 16 vCPUs (AMD EPYC).", "Together these used 22 vCPU-minutes."]}}